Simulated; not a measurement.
{"formula": "CsHS2O6F2", "space_group": "C2/c", "property": "Seebeck coefficient against doping and temperature", "of": {"carriers": "holes"}, "method": {"name": "Boltzmann equation at a constant relaxation time, on HSE06's bands with spin–orbit coupling, as our own script fitted them to its levels and r²SCAN's", "program": "The DFT code and BoltzTraP2 26.3.1", "known_error": "In our only tests with gaps over 1 eV in r²SCAN, on three oxides and TiCoSb, whose gaps reach 2.2 eV, it fell short of all 14 measured coefficients, typically by a third."}, "notes": ["BoltzTraP2 interpolated the bands from 114 k-points that symmetry leaves distinct, and misses further points near the edges by about 1 meV.", "Each mass is that of one parabolic band with as many holes and the same conductivity or Seebeck coefficient.", "While one sign of carrier conducts, the coefficient depends on how the relaxation time changes with energy, and not on its length. The second set of values has scattering in proportion to the density of states, which in doped crystals missed measurements by more, nearly always falling short, and sometimes had the wrong sign.", "The highest power factor is sought among the dopings of 10¹⁷ to 10²¹ per cm³ that give the coefficient the carriers' own sign, and leave the Fermi level within 0.5 eV of the gap.", "Doping only moves the Fermi level in the static crystal's bands, which is crude at 10²¹ per cm³. Phonon drag and polarons are left out, and whether the crystal can be so doped or so heated isn't calculated.", "The remaining notes are on the crystal's structure and ground state.", "The gap in r²SCAN is typically 20 to 30% too narrow, by our tests."], "caution": "Some of these results are doubtful; see the notes after them.", "values": {"net_doping_per_cm3": [1e+18, 1e+19, 1e+20, 1e+21], "seebeck_coefficient_microvolt_per_K": {"300 K": [749, 550, 351, 149], "600 K": [778, 579, 380, 176], "900 K": [789, 591, 392, 187]}, "seebeck_coefficient_with_scattering_by_density_of_states_microvolt_per_K": {"300 K": [728, 529, 331, 131], "600 K": [771, 572, 373, 171], "900 K": [788, 589, 390, 187]}, "seebeck_coefficient_by_axis_microvolt_per_K": {"best conducting": {"300 K": [743, 545, 346, 140], "600 K": [770, 571, 372, 167], "900 K": [782, 583, 384, 179]}, "second": {"300 K": [755, 556, 358, 158], "600 K": [787, 588, 390, 186], "900 K": [797, 599, 400, 195]}, "third": {"300 K": [808, 610, 412, 220], "600 K": [823, 624, 425, 221], "900 K": [824, 626, 427, 223]}}, "conductivity_over_relaxation_time_1e18_per_ohm_m_s": {"300 K": [0.0019, 0.019, 0.18, 1.6], "600 K": [0.00095, 0.0095, 0.094, 0.83], "900 K": [0.00062, 0.0062, 0.062, 0.55]}, "conductivity_over_relaxation_time_by_axis_1e18_per_ohm_m_s": {"best conducting": {"300 K": [0.0036, 0.036, 0.36, 3.0], "600 K": [0.0017, 0.017, 0.17, 1.5], "900 K": [0.0011, 0.011, 0.11, 0.96]}, "second": {"300 K": [0.0018, 0.018, 0.18, 1.5], "600 K": [0.00099, 0.0099, 0.098, 0.88], "900 K": [0.00068, 0.0068, 0.067, 0.61]}, "third": {"300 K": [0.00015, 0.0015, 0.015, 0.15], "600 K": [0.00012, 0.0012, 0.012, 0.12], "900 K": [9.6e-05, 0.00096, 0.0096, 0.091]}}, "fermi_level_below_the_valence_band_top_eV": {"300 K": [-0.19, -0.13, -0.07, 0.0], "600 K": [-0.42, -0.3, -0.18, -0.05], "900 K": [-0.65, -0.47, -0.3, -0.11]}, "conductivity_mass_in_electron_masses": {"300 K": [15, 15, 15, 18], "600 K": [30, 30, 30, 34], "900 K": [45, 45, 46, 51]}, "seebeck_mass_in_electron_masses": {"300 K": [7.2, 7.2, 7.1, 6.0], "600 K": [4.5, 4.5, 4.5, 3.9], "900 K": [3.3, 3.3, 3.3, 2.9]}, "highest_power_factor_over_relaxation_time_1e10_W_per_m_K2_s": {"300 K": 3.8, "600 K": 2.6, "900 K": 2.0}, "doping_at_that_power_factor_per_cm3": {"300 K": 6e+20, "600 K": 7e+20, "900 K": 8e+20}, "seebeck_coefficient_at_that_power_factor_microvolt_per_K": {"300 K": 200, "600 K": 204, "900 K": 205}, "gap_of_these_bands_eV": 7.8}, "structure": {"cell": {"a": 13.642, "b": 7.655, "c": 9.483, "beta": 129.38}, "sites": [["Cs", "4e", 0, 0.1156, 0.25], ["H", "4c", 0.25, 0.25, 0], ["S", "8f", 0.1711, 0.3474, 0.7179], ["O", "8f", 0.0768, 0.2142, 0.6455], ["O", "8f", 0.2193, 0.3853, 0.6245], ["O", "8f", 0.2263, 0.1641, 0.0811], ["F", "8f", 0.1015, 0.4784, 0.2015]], "relaxed_in": "r²SCAN", "starting_structure": "a calculated one from the Materials Project"}, "ground_state": {"method": "r²SCAN", "program": "dft", "energy_above_hull_meV_per_atom": 0, "magnetic_order": "none"}, "notes_on_the_results": {"notes": ["The holes are so heavy that they may hop rather than move in bands, which the calculation assumes.", "The bands are r²SCAN's, corrected by a fit to HSE06's own levels at 37 k-points. Near the edges the fit misses a point that is left out of it by about 1 meV, on average.", "The bands have a gap of 7.80 eV, against a gap of 6.64 eV in r²SCAN with spin–orbit coupling.", "Within 0.3 eV of their top, the valence bands have maxima at the zone-boundary point k = (1, 0, 0) (one valley) and at a point near k = (0.4, 0, −0.05) (2 valleys, 0.06 eV lower). Here k is in the reciprocal axes of the conventional cell. Valleys with a barrier of under 15 meV between them count as one.", "The values without an axis are for grains of all orientations side by side. In so low a symmetry the axes are the conductivity's principal ones, which are found anew at each doping and temperature. It can conduct under 5% as well along the third as it does at best, so the coefficient there is of little use."]}, "run_times": {"this_property": ["r²SCAN+SOC single point with band energies, 5 runs (24 atoms, 3×3×3 k-mesh): from 16 s (bands at 7 k-points) to 65 s (bands at 84 k-points) on 16 vCPUs (AMD EPYC), summing to 2.7 min.", "Gaussian-process model of a hybrid's correction to the bands, 3 runs: 1 to 2 s each on 4 vCPUs (Intel Xeon), summing to 4 s.", "HSE06+SOC single point with band energies, 3 runs (24 atoms, 16 k-points, light settings): from 72 s (bands at 9 k-points) to 93 s (bands at 12 k-points) on 32 vCPUs (AMD EPYC), summing to 4.2 min.", "BoltzTraP2, band interpolation and Boltzmann transport (24 atoms, 14 bands, 114 irreducible k-points): 5 s on 4 vCPUs (Intel Xeon).", "BoltzTraP2, band interpolation and search for valleys (24 atoms, 14 bands, 114 irreducible k-points): 2 s on 4 vCPUs (Intel Xeon).", "Together these used 3.0 vCPU-hours."]}}